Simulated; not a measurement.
{"formula": "C12H12CaN2O8", "space_group": "P2_1/c", "property": "point defect", "of": {"defect": "O vacancy", "site": ["O", "4e", 0.4643, 0.5794, 0.2809]}, "method": {"name": "DD-RSH-CAM supercell at one k-point, with the atoms held where r²SCAN+rVV10 left them after a search in PBEsol, and corrected for its size", "program": "VASP 6.6.1, with our DFT code for the band gap and the permittivities, and pydefect 0.10.1 for the correction", "known_error": "Seven anion vacancies' levels were 0.2 eV from measured ones on average."}, "notes": ["In our tests on nine oxides of Zn, Cd or main-group metals, DD-RSH-CAM's gap was always wider than the measured one, by 0.7 eV on average. So this gap may be too wide, and levels may lie nearer one edge or both than is given.", "The remaining notes are on the crystal's structure and ground state.", "The gap in r²SCAN+rVV10 is typically 20 to 30% too narrow, by our tests."], "caution": "Some of these results are doubtful; see the notes after them.", "values": {"host_band_gap_eV": 5.78, "stable_charges": [0], "transition_levels": []}, "structure": {"cell": {"a": 7.77, "b": 9.825, "c": 8.766, "beta": 94.91}, "sites": [["Ca", "2a", 0, 0, 0], ["C", "4e", 0.0897, 0.2065, 0.3138], ["C", "4e", 0.1868, 0.5147, 0.9429], ["C", "4e", 0.1997, 0.1265, 0.4317], ["C", "4e", 0.2775, 0.5825, 0.0618], ["C", "4e", 0.3117, 0.194, 0.5384], ["C", "4e", 0.4025, 0.1232, 0.6541], ["O", "4e", 0.018, 0.1435, 0.2015], ["O", "4e", 0.0753, 0.1681, 0.8372], ["O", "4e", 0.2962, 0.5661, 0.5414], ["O", "4e", 0.4643, 0.5794, 0.2809], ["N", "4e", 0.3818, 0.5131, 0.1665], ["H", "4e", 0.1031, 0.5725, 0.8611], ["H", "4e", 0.2718, 0.6913, 0.0805], ["H", "4e", 0.3266, 0.1968, 0.0331], ["H", "4e", 0.3515, 0.5767, 0.4452], ["H", "4e", 0.38, 0.5162, 0.6113], ["H", "4e", 0.4903, 0.1707, 0.7405]], "relaxed_in": "r²SCAN+rVV10", "starting_structure": "a measured one from the Crystallography Open Database"}, "ground_state": {"method": "r²SCAN+rVV10", "program": "our DFT code", "energy_above_hull_meV_per_atom": 266, "magnetic_order": "none"}, "notes_on_the_results": {"notes": ["Charges from +2 to −2 were calculated, in a supercell of 140 atoms whose images lie 11.2 Å apart. There, at one mean-value k-point, away from Γ, VASP relaxed nine defect structures with PBEsol, and then, with r²SCAN+rVV10, the best at each charge that the defect held. A relaxation stops, often at its first step in the second functional, once it is predicted to gain under 4 meV more in the first or 8 meV in the second, and that gain is counted. One that runs out of steps may have up to 50 meV left. The size correction (after Kumagai and Oba) uses a static permittivity of 3.4 to 5.4 by axis. Of three sites it is on the one that is lowest at a charge of 0, by 2.57 and 3.82 eV in PBEsol. Its other charges were started only there, and on another site its levels may differ. Of the four sites that O has, only three were calculated.", "VASP then ran DD-RSH-CAM on one of the defect's structures and on the perfect cell, with the atoms held. Those are the states that were stable in r²SCAN or might become so, and the hybrid hasn't tested any other charge. The valence-band top is the perfect cell's highest level, moved by r²SCAN's step from its k-point to the true top, and the gap of 5.8 eV is DD-RSH-CAM's by our DFT code. DD-RSH-CAM's share of exact exchange falls from 100% at short range to 35% at long range, which is the inverse of the crystal's electronic permittivity, and is half way between at 0.4 Å.", "The defect is neutral at every Fermi level, with no level found in the gap. No positive state was found to be stable in the gap. No negative state was found to be stable in the gap.", "Counting from the valence-band top, the study from r²SCAN+rVV10's energies, in HSE06's gap of 3.9 eV, has no level in the gap.", "At a charge of 0, its nearest N (at first 1.32 Å away) moves about 0.2 Å inwards.", "At a charge of 0, DD-RSH-CAM leaves a force of 0.7 eV/Å, net of any in the perfect cell, on an atom, so that state might gain up to some tenths of an eV by relaxing."]}, "run_times": {"this_property": ["Our DFT code, r²SCAN DFPT permittivity and Born charges with their ground state (70 atoms, 16 k-points, further k-points of its own for the field's response): 34 s on 16 vCPUs (Intel Xeon).", "Our DFT code, RPA@r²SCAN dielectric matrix at one q-point with its ground state (70 atoms, 1 k-point, 2,782 empty bands, 100 eV screening cutoff): 3.3 min on 16 vCPUs (Intel Xeon).", "Our DFT code, DD-RSH-CAM single point (70 atoms, 8 k-points): 2.2 min on 32 vCPUs (Intel Xeon).", "Our DFT code, DD-RSH-CAM's screened stand-in single point with band energies (70 atoms, 8 k-points, bands at 3 k-points): 4.3 min on 32 vCPUs (Intel Xeon).", "Our DFT code, r²SCAN single point, 2 runs (70 atoms): 8 s (16 k-points) and 21 s (60 k-points) on 16 vCPUs (AMD EPYC).", "Our DFT code, r²SCAN single point with band energies, 4 runs (70 atoms): from 15 s (16 k-points, bands at 26 k-points) to 30 s (16 k-points, bands at 69 k-points) on 16 vCPUs, summing to 82 s.", "Our DFT code, HSE06 single point with band energies (70 atoms, 8 k-points, bands at 3 k-points): 2.9 min on 32 vCPUs (Intel Xeon).", "Our DFT code, r²SCAN DFPT Γ-point phonons, permittivity and Born charges with their ground state (70 atoms, 16 k-points, further k-points of its own for the field's response): 5.0 min on 16 vCPUs (Intel Xeon).", "pydefect, finite-size charge corrections, 6 runs: 2 to 3 s each on 4 vCPUs, summing to 14 s.", "Its runs, timed or not, include those on the perfect crystal, and the semilocal search for the defect's structures."]}}